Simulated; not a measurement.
{"film": "amorphous SiOCN with 11% H", "gas": "CH₄", "method": "Plane-wave PAW DFT in VASP 6.6.1, at Γ, in fixed periodic cells with one neutral molecule or atom of the gas. The learned potential PET-MAD-S 1.6, with D3, proposed the sites and paths, and chose the optimiser's steps. Any structure here was then relaxed on r²SCAN+rVV10's own forces, with a cutoff of 400 eV and VASP's standard PAW datasets for most non-metals. Those settings also gave the vibrations, and leave multiple bonds such as N₂'s about 1% too long. Energies are single points at those structures, with more accurate datasets and a cutoff of 600 eV, in r²SCAN+rVV10, rev-vdW-DF2, PBE0-D3(BJ) and r²SCAN. The last lacks long-range dispersion, and any of them may prefer another site or path than the first's. Spin is assumed to be absent. Energies have no zero-point or thermal term, unless they say so.", "cells": "The film is modelled by 5 periodic cells, with no surface, which were chosen from 12 for a low energy and a wide gap. Each was built from chosen groups, with no dangling bond, by Wooten, Winer and Weaire's bond switching on our own rough springs, at a chosen 2.25 g/cm³, so its chemistry is assumed, and a deposited film has more defects. The learned potential PET-MAD-S 1.6 then relaxed each, with or without a brief anneal, and kept whichever of 40 or more local disturbances lowered it, and r²SCAN+rVV10 relaxed it to zero stress. This case tried 5 of them, with their atoms relaxed again in VASP.", "check_against_measurements": "This case has no verdict of its own. r²SCAN+rVV10's medians, with zero-point energy, were compared with measurements by marks that were set beforehand. For He, Ne, H₂, O₂, Ar and N₂ in plain, melt-quenched amorphous SiO₂ they're 0.07 eV from silica glass's heats of solution on average, and five bind too strongly. That passes the mark of 0.1 eV, but is 64% of their mean size, so it shows little more than that they're small. SiO₂ of ordinary density that was built by bond switching does the same.", "known_errors": "These are in r²SCAN+rVV10, with percentages of the values' mean size. A case's cells scatter by 0.12 eV (33%) on average, as a standard deviation, so a median of five is itself rough. In cells of 22 films, nearly all of light elements, eight k-points, relaxing at the final settings, or single points in a second code (our DFT code) each moved the value by at most 0.006 eV (under 2%) on average, as did eight copies of the cell with one molecule, in the learned potential. A harder search from another seed found a site more than 0.05 eV lower in 1 of 30 cells, by 0.38 eV (57% of that one).", "film_alone": {"atoms_in_a_cell": {"Si": 40, "O": 40, "N": 18, "C": 10, "H": 14}, "density_g_per_cm3": 2.34, "median_gap_at_Γ_eV": {"r²SCAN+rVV10": 4.68, "rev-vdW-DF2": 4.05, "PBE0-D3(BJ)": 6.46, "r²SCAN": 4.78}}, "definitions": "A cell's energy of solution is that of moving one molecule or atom from the vacuum to the lowest site found in that cell, and is negative where it binds. The gas has to stay whole, with no new covalent bond, though it may bind to a metal's ion, and H₂O, NH₃, HF and H₂ to any cation. The potential relaxed it from dozens of starts in each cell, and r²SCAN+rVV10 from the lowest few of those. A real film also has rare sites that cells so small lack, which could hold the first of a gas more tightly. The gas's vibrations are harmonic, with the film held. One whose force constant is negative or under 0.05 eV/Å² is listed as soft, and is raised to that wherever it's used. The film's strain energy is that of its atoms as they stand, with the gas taken away, minus the relaxed film's. Two of the film's atoms count as bonded up to 0.33 Å beyond their covalent radii's sum, but not a metal to a metal, Si or Ge, nor two cations that only share an edge. A bond is listed as broken or made only if their distance also changes by more than 0.5 Å.", "cells_with_a_value": 5, "free_gas_in_r²SCAN+rVV10": {"bonds_Å": [1.09, 1.09, 1.09, 1.09], "wavenumbers_per_cm": [1320, 1320, 1320, 1560, 1560, 3020, 3140, 3140, 3150]}, "median_energy_of_solution_eV": {"r²SCAN+rVV10": -0.37, "rev-vdW-DF2": -0.37, "PBE0-D3(BJ)": -0.39, "r²SCAN": -0.12}, "methods_with_dispersion_agree": {"on_the_sign": true, "spread_eV": 0.02, "as_a_percent_of_r²SCAN+rVV10's": 5}, "r²SCAN+rVV10's_median_with_the_gas's_zero-point_energy_eV": -0.33, "by_cell": {"cell 1": {"energy_above_the_free_gas_eV": {"r²SCAN+rVV10": -0.34, "rev-vdW-DF2": -0.31, "PBE0-D3(BJ)": -0.34, "r²SCAN": -0.06}, "r²SCAN+rVV10": {"zero-point_energy_above_the_free_gas's_eV": 0.05, "gas's_wavenumbers_per_cm": [80, 110, 130, 160, 200, 240, 1300, 1310, 1320, 1540, 1540, 3010, 3120, 3130, 3140], "gas's_bonds_Å": [1.091, 1.091, 1.091, 1.093], "nearest_contacts_Å": "H···H 2.38, H···H 2.43, H···O 2.58, H···O 2.73, H···O 2.88, H···O 2.97", "gas's_Bader_charge": 0.0, "from_its_centre_to_the_untouched_film's_nearest_atom_Å": 2.76, "film's_largest_move_Å": "H 0.10", "film's_strain_energy_eV": 0.01, "film's_bonds_changed": "none", "gas's_atoms_from_its_centre_Å": "C 0.00 0.00 0.00; H -0.91 -0.33 0.50; H 0.70 0.39 0.74; H -0.23 0.78 -0.73; H 0.46 -0.84 -0.52", "film's_atoms_within_4_Å_of_that_centre": "H -0.47 2.56 0.82; H -2.65 0.76 -0.91; O 1.77 2.26 -1.44; O -0.71 -3.00 1.03; O -1.59 -2.68 -1.35; N -1.33 2.89 1.25; O 3.40 0.42 -0.49; O -2.17 -0.62 -2.68; O -0.90 -1.56 3.22; Si -0.04 -2.76 2.47; N 1.64 -2.34 2.45; O 3.08 -2.25 0.12; C -3.35 1.60 -0.91; O 0.10 -1.56 -3.53"}}, "cell 2": {"energy_above_the_free_gas_eV": {"r²SCAN+rVV10": -0.38, "rev-vdW-DF2": -0.37, "PBE0-D3(BJ)": -0.41, "r²SCAN": -0.12}, "r²SCAN+rVV10": {"zero-point_energy_above_the_free_gas's_eV": 0.04, "gas's_wavenumbers_per_cm": ["soft", 90, 130, 140, 180, 220, 1290, 1310, 1330, 1540, 1550, 2990, 3100, 3120, 3140], "gas's_bonds_Å": [1.091, 1.092, 1.094, 1.095], "nearest_contacts_Å": "H···H 2.25, H···H 2.47, H···H 2.48, H···O 2.67, H···O 2.79, H···O 2.80", "gas's_Bader_charge": 0.0, "from_its_centre_to_the_untouched_film's_nearest_atom_Å": 2.79, "film's_largest_move_Å": "H 0.07", "film's_strain_energy_eV": 0.0, "film's_bonds_changed": "none", "gas's_atoms_from_its_centre_Å": "C 0.00 0.00 0.00; H -0.73 0.81 -0.01; H 0.98 0.40 0.27; H 0.04 -0.47 -0.99; H -0.30 -0.74 0.74", "film's_atoms_within_4_Å_of_that_centre": "H 2.47 -0.43 -1.20; H -0.72 1.40 -2.41; H 0.85 -2.88 0.26; O -3.15 -0.18 -1.03; O -0.26 -0.93 3.41; N 2.25 -1.18 2.48; H 2.98 -0.71 1.96; Si 1.20 -0.21 3.44; N 0.97 1.50 3.22; C -1.58 1.34 -3.10; N 3.32 -0.58 -1.74; O 0.04 -0.56 -3.78; N 0.53 -3.83 0.06; Si -2.89 0.14 -2.60; O -3.29 1.80 1.17"}}, "cell 3": {"energy_above_the_free_gas_eV": {"r²SCAN+rVV10": -0.37, "rev-vdW-DF2": -0.37, "PBE0-D3(BJ)": -0.39, "r²SCAN": -0.11}, "r²SCAN+rVV10": {"zero-point_energy_above_the_free_gas's_eV": 0.04, "gas's_wavenumbers_per_cm": ["soft", 90, "soft", 110, 150, 180, 1300, 1310, 1320, 1540, 1550, 3000, 3120, 3130, 3140], "gas's_bonds_Å": [1.091, 1.091, 1.093, 1.093], "nearest_contacts_Å": "H···H 2.35, H···H 2.40, H···O 2.68, H···O 2.73, H···O 2.85, H···O 2.88", "gas's_Bader_charge": 0.0, "from_its_centre_to_the_untouched_film's_nearest_atom_Å": 2.6, "film's_largest_move_Å": "H 0.06", "film's_strain_energy_eV": 0.0, "film's_bonds_changed": "none", "gas's_atoms_from_its_centre_Å": "C 0.00 0.00 0.00; H -1.08 0.19 0.02; H 0.53 0.73 0.62; H 0.35 0.09 -1.03; H 0.21 -1.01 0.37", "film's_atoms_within_4_Å_of_that_centre": "H -0.96 0.06 2.41; H -0.54 2.73 0.02; O 3.21 -0.22 -0.26; N -1.07 -0.39 3.31; O -0.26 1.99 -3.10; O -0.10 -2.83 2.38; O -3.66 -0.34 -0.45; C -0.92 3.60 -0.54; O 1.62 3.08 -1.43; O 3.08 1.88 1.38; O 1.66 -3.45 0.56; O 2.65 -2.35 -1.61; H -1.96 3.32 -0.76; O -0.40 -0.64 -3.86; Si 0.16 3.31 -2.16"}}, "cell 4": {"energy_above_the_free_gas_eV": {"r²SCAN+rVV10": -0.35, "rev-vdW-DF2": -0.35, "PBE0-D3(BJ)": -0.37, "r²SCAN": -0.13}, "r²SCAN+rVV10": {"zero-point_energy_above_the_free_gas's_eV": 0.03, "gas's_wavenumbers_per_cm": ["soft", "soft", "soft", 90, 140, 160, 1300, 1310, 1320, 1540, 1550, 2990, 3110, 3110, 3130], "gas's_bonds_Å": [1.092, 1.093, 1.094, 1.094], "nearest_contacts_Å": "H···H 2.45, H···O 2.80, H···H 2.80, H···O 2.91, H···H 2.94, H···O 2.99", "gas's_Bader_charge": -0.01, "from_its_centre_to_the_untouched_film's_nearest_atom_Å": 2.94, "film's_largest_move_Å": "H 0.97", "film's_strain_energy_eV": -0.01, "film's_bonds_changed": "none", "gas's_atoms_from_its_centre_Å": "C 0.00 0.00 0.00; H 1.09 -0.03 -0.07; H -0.44 0.02 -1.00; H -0.30 0.91 0.53; H -0.36 -0.89 0.53", "film's_atoms_within_4_Å_of_that_centre": "H -1.76 0.18 2.36; H 1.16 -2.17 -1.88; O 2.30 2.48 0.16; O -3.13 1.56 0.50; H 1.04 1.39 3.10; H 0.78 -1.33 -3.40; O -1.89 2.83 -1.65; C 1.47 -2.04 -2.93; N -2.61 0.37 2.90; N 1.89 2.35 -2.51; O -0.46 1.08 -3.80; Si 1.80 3.38 -1.10"}}, "cell 5": {"energy_above_the_free_gas_eV": {"r²SCAN+rVV10": -0.38, "rev-vdW-DF2": -0.39, "PBE0-D3(BJ)": -0.41, "r²SCAN": -0.13}, "r²SCAN+rVV10": {"zero-point_energy_above_the_free_gas's_eV": 0.03, "gas's_wavenumbers_per_cm": ["soft", "soft", "soft", 100, 140, 190, 1300, 1310, 1320, 1540, 1550, 3000, 3110, 3120, 3130], "gas's_bonds_Å": [1.092, 1.093, 1.093, 1.094], "nearest_contacts_Å": "H···H 2.24, H···O 2.85, H···O 2.88, H···O 2.90, H···O 2.96, H···O 2.97", "gas's_Bader_charge": 0.0, "from_its_centre_to_the_untouched_film's_nearest_atom_Å": 2.76, "film's_largest_move_Å": "H 0.27", "film's_strain_energy_eV": 0.0, "film's_bonds_changed": "none", "gas's_atoms_from_its_centre_Å": "C 0.00 0.00 0.00; H -0.05 -0.22 1.07; H 0.64 0.87 -0.17; H -1.01 0.19 -0.38; H 0.42 -0.86 -0.52", "film's_atoms_within_4_Å_of_that_centre": "H -0.60 2.53 0.66; O 2.16 1.86 2.02; N -1.08 3.16 1.31; N 3.71 0.22 0.25; O 2.80 1.38 -2.04; N -1.27 -3.50 0.28; O -0.01 1.65 3.37; O 0.94 -3.65 -1.04; N 2.86 -1.45 2.25; N 3.09 -2.44 -0.28; Si -1.35 2.41 2.84; O 0.47 -1.77 3.54"}}}, "run_times": ["r²SCAN+rVV10 relaxation and vibrations of the free gas, in VASP (5 atoms): 632 s on 16 vCPUs (Intel Xeon).", "single points in r²SCAN+rVV10, then rev-vdW-DF2, then r²SCAN, then PBE0-D3(BJ), in VASP, 16 runs (5 to 127 atoms): 166 to 2,022 s each on 16 vCPUs (AMD EPYC, Intel Xeon).", "r²SCAN+rVV10 relaxation of the film alone, in VASP, 8 runs (122 atoms): 182 to 562 s each on 16 vCPUs (AMD EPYC, Intel Xeon).", "the search for sites and paths with the learned potential PET-MAD-S 1.6, 5 runs (127 atoms): 2,886 to 4,797 s each on 16 vCPUs (AMD EPYC).", "r²SCAN+rVV10 relaxation of the gas at a site, in VASP, 16 runs (127 atoms): 157 to 427 s each on 16 vCPUs (AMD EPYC, Intel Xeon).", "r²SCAN+rVV10 search for the saddle at a top, in VASP, 14 runs (127 atoms): 296 to 670 s each on 16 vCPUs (AMD EPYC, Intel Xeon).", "r²SCAN+rVV10 relaxations from both sides of the highest top, in VASP, 5 runs (127 atoms): 1,112 to 2,556 s each on 16 vCPUs (AMD EPYC, Intel Xeon).", "single points in r²SCAN+rVV10, in VASP, 10 runs (122 atoms): 232 to 424 s each on 16 vCPUs (AMD EPYC, Intel Xeon).", "r²SCAN+rVV10 vibrations of the gas in the held film, in VASP, 10 runs (127 atoms): 1,101 to 2,093 s each on 16 vCPUs (AMD EPYC, Intel Xeon)."]}